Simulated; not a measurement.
{"title": "Diffusion of Bi through Ni₂Si, by Ni vacancies", "series": ["Bi in silicides, on a metal's site", "Guests in Ni₂Si, on the Ni site"], "method": "Plane-wave PAW DFT in our DFT code, in a neutral periodic cell of the ideal crystal, of fixed size, at 0 K, with no zero-point energy or spin–orbit coupling. The learned potential PET-OMat-S 1.0 proposed starting structures, and gives none of the values. r²SCAN relaxed them with quicker settings: a 2×2×2 k-mesh, a smearing of 0.2 eV, coarser grids, larger cores for a host's late metals, and plane waves that fade out around 390 eV. r²SCAN's energies are single points at those structures, on a 7×7×6 mesh (interpolated from a coarser one) with that cutoff at 510 eV and a search for lower electronic and magnetic states, and are extrapolated from a smearing of 0.1 eV to none. PBEsol, RPBE and optB86b-vdW gave single points on the coarse mesh, with spin only where r²SCAN has moments and with those structures stretched to each one's own lattice, and take r²SCAN's correction for the mesh.", "search": "The potential found 49 forms and tried 145 paths between them. r²SCAN then made 41 relaxations, screened the saddles that could matter by single points, and made 21 climbing-image elastic bands, from bent starts. No saddle's vibrations were calculated. The search allows one vacancy, within 4.6 Å of the guest, and at most one host atom on a wrong site, so it leaves out clusters of vacancies. This is diffusion through the perfect lattice, while in a real film grain boundaries are often much faster.", "definitions": "The migration barrier is the highest saddle of the lowest path found on which the guest can travel without end, over the defect's lowest form. The pair has to travel as a whole, so the vacancy must also get round the guest, or leave it and come back. A binding energy is positive where the two attract. The activation energies are the highest saddle over the lone guest on its site, with and without the cost of making the vacancy, and hold at low temperature while few guests are paired. But where a vacancy costs less than the binding energy, most guests on these sites are paired in equilibrium, so the one with equilibrium vacancies counts from the pair, and equals the migration barrier. Clusters aren't allowed for. A guest that prefers another sort of site has to pay that difference too. A removed host atom goes to a reservoir at either of two limits. Each is where the host meets that pure element (face-centred cubic Ni; diamond-cubic Si) or, if that comes first, where the other element's vacancies cost nothing. Each method has its own limits, which are named as in r²SCAN. These are outer bounds, which ignore antisites, the host's other compounds and any that the guest would form. A relaxation volume is by how much the defect would swell the crystal at a fixed shape (which the bulk modulus also assumes), and directions are on the conventional cell's three axes.", "known_errors": "Against measurements, the main method's activation energies with equilibrium vacancies, taken at a pure element's chemical potential or midway between the two and not at these records' narrower limits, were 51% off on average (2.25 eV, and at worst 101% too high, for Mo in MoSi₂) for 10 cases in TiC, ZrC, NbC, NiAl, MoSi₂, TiSi₂, CoSi₂ and TiN, and 9 were too high. That misses our mark for the values. The other functionals erred alike. The cell's size and the search's limits explain a part. The rest, which wasn't tested, is probably that real samples are off stoichiometry, and diffuse by clusters of defects or along boundaries. So diffusion in a real film may be many decades faster. The barrier wasn't checked apart from the other terms. In tests, a final mesh 1.6 times as dense moved 9 barriers by 0.01 eV on average (0.4% of their size, and 0.03 eV at most), and 21 vacancies' formation energies by 0.03 eV on average (1.4% of their size, and 0.13 eV at most). Cells of twice the size moved 14 barriers by 0.09 eV on average (3.0% of their size, and 0.39 eV at most), and 12 vacancies' formation energies by 0.07 eV on average (2.3% of their size, and 0.29 eV at most). VASP in our DFT code's place moved 7 barriers by 0.01 eV on average (0.3% of their size, and 0.02 eV at most), and 4 vacancies' formation energies by 0.01 eV on average (0.3% of their size, and 0.02 eV at most). The search can miss a lower path or form. Of 53 routes that a test searched again, twice as hard and with other potentials, 4 ended with a saddle or a resting form over 0.1 eV lower, and 2 with one that much higher, by up to 23% of the barrier. Binding energies are less sure in proportion. The denser mesh moved 7 of them by 0.03 eV on average (9% of their size, and 0.06 eV at most), and the larger cells moved 10 by 0.04 eV (10%, and 0.14 eV at most).", "doubts": ["Some of these results are doubtful; see the notes after them."], "host": {"name": "Ni₂Si", "structure": "Co₂Si type", "space_group": "Pnma (62)", "r²SCAN lattice constants, Å": [4.93, 3.698, 7.01], "r²SCAN bulk modulus, GPa": 219, "supercell": "96 sites, at least 10.19 Å from their images", "formation energy, eV per atom": {"r²SCAN": -0.53, "PBEsol": -0.62, "RPBE": -0.51, "optB86b-vdW": -0.54}, "r²SCAN mean Bader charges, e": {"Ni": -0.28, "Si": 0.56}, "r²SCAN chemical potentials, in eV from the pure elements'": {"Ni-rich": {"Ni": 0.0, "Si": -1.58}, "Si-rich": {"Ni": -0.79, "Si": 0.0}}}, "values": {"migration barrier, eV": {"r²SCAN": 2.18, "PBEsol": 2.15, "RPBE": 1.76, "optB86b-vdW": 1.91}, "vacancy's formation energy, eV": {"against pure Ni": {"r²SCAN": 1.15, "PBEsol": 1.26, "RPBE": 1.13, "optB86b-vdW": 1.16}, "Ni-rich": {"r²SCAN": 1.15, "PBEsol": 1.26, "RPBE": 1.13, "optB86b-vdW": 1.16}, "Si-rich": {"r²SCAN": 0.36, "PBEsol": 0.32, "RPBE": 0.36, "optB86b-vdW": 0.36}}, "activation energy with equilibrium vacancies, eV": {"Ni-rich": {"r²SCAN": 2.18, "PBEsol": 2.15, "RPBE": 1.78, "optB86b-vdW": 1.91}, "Si-rich": {"r²SCAN": 2.18, "PBEsol": 2.15, "RPBE": 1.76, "optB86b-vdW": 1.91}}, "the path's highest hop that moves the guest": {"in which": "the guest moves 1.68 Å", "its top over the lowest pair, eV": {"r²SCAN": 1.33, "PBEsol": 1.37, "RPBE": 0.94, "optB86b-vdW": 1.1}}, "directions": "That barrier is for travel along [0 1 0] or any equivalent. A vacancy that goes further than 4.6 Å from the guest wasn't tried, and might open more directions at that barrier.", "migration barrier in all three dimensions (an upper bound), eV": {"r²SCAN": 2.33, "PBEsol": 2.42, "RPBE": 1.86, "optB86b-vdW": 2.08}}, "rates": {"about": "Each is log₁₀ of a rate in s⁻¹, as ν exp(−E/kT) with that functional's energy. ν is 3.5 THz, the frequency in a sine-shaped well of the limiting hop's r²SCAN height, length and mass. That leaves out the entropy and the number of equivalent hops, which can add two or more decades, and an error of 0.1 eV is 0.75 decades at 400 °C.", "one pair's passages over the highest saddle": {"100 °C": {"r²SCAN": -16.9, "PBEsol": -16.5, "RPBE": -11.3, "optB86b-vdW": -13.3}, "400 °C": {"r²SCAN": -3.8, "PBEsol": -3.6, "RPBE": -0.7, "optB86b-vdW": -1.8}, "800 °C": {"r²SCAN": 2.3, "PBEsol": 2.4, "RPBE": 4.3, "optB86b-vdW": 3.6}}}, "the lowest form, in r²SCAN": {"form": "The guest is on a site of Si, 0.58 Å from its centre. Empty or shared site: Ni (1.7 Å from the guest). An atom of Si (3.1 Å from the guest) stands on a site of Ni.", "guest's nearest atoms' distances, Å": {"Ni": [2.47, 2.47, 2.52, 2.52, 2.62, 2.65, 2.65, 2.76], "Si": [2.97, 2.97, 3.15]}, "guest's Bader charge, e": 0.35, "guest's Bader volume, Å³": 18.3, "guest's moment, μB": 0.0, "relaxation volume, Å³": 11.3, "atoms around the guest (x y z from it, Å)": "Ni -1.28 2.11 -0.05; Ni -1.28 -2.11 -0.05; Ni 1.37 -1.99 -0.72; Ni 1.37 1.99 -0.72; Ni 2.44 0.00 0.95; Ni 0.52 -1.81 1.86; Ni 0.52 1.81 1.86; Ni -2.61 0.00 0.87; Si 2.66 0.00 -1.33; Si -2.61 0.00 -1.43; Si -0.72 0.00 3.06; Si 0.40 -1.79 -2.86; Si 0.40 1.79 -2.86"}, "the highest saddle, in r²SCAN": {"on a hop in which": "an atom of Ni moves 2.49 Å", "that atom's nearest atoms' distances, Å": {"Si": [2.2, 2.24, 2.24, 2.76], "Ni": [2.52, 2.55, 2.69, 2.83], "Bi": [2.66]}, "guest's nearest atoms' distances, Å": {"Ni": [2.57, 2.63, 2.66, 2.68, 2.69, 2.73, 2.78, 2.86], "Si": [2.63, 2.66, 2.71, 2.72, 3.15]}, "guest's Bader charge, e": 0.24, "guest's Bader volume, Å³": 18.0, "guest's moment, μB": 0.0, "relaxation volume, Å³": 19.2, "atoms around the guest (x y z from it, Å)": "Ni 0.41 -0.39 2.51; Ni 0.81 1.69 -1.84; Si -1.31 1.92 1.24; Ni 2.21 1.01 1.08; Si 2.55 -0.38 -0.64; Ni -1.75 1.67 -1.15; Ni 1.53 -2.08 0.73; Si -0.34 -0.23 -2.68; Si -0.92 -2.23 1.25; Ni -2.09 -0.22 1.75; Ni -1.63 -1.99 -1.05; Ni 0.82 -2.09 -1.78; Si -3.10 -0.22 -0.52"}, "path": {"about": "Energies here are r²SCAN's with the quicker settings, over form A, which is the lowest with the final ones. These hops can be repeated without end, and each round advances the guest by 1.85 Å along [0 1 0] on average.", "forms": {"A": {"energy, eV": 0.0, "form": "The guest is on a site of Si, 0.58 Å from its centre. Empty or shared site: Ni (1.7 Å from the guest). An atom of Si (3.1 Å from the guest) stands on a site of Ni."}, "B": {"energy, eV": 1.27, "form": "The guest is on a site of Ni, 0.48 Å from its centre. Empty site: Ni (2.2 Å from the guest)."}, "C": {"energy, eV": 1.71, "form": "The guest is on a site of Ni, 0.15 Å from its centre. Empty site: Ni (3.6 Å from the guest)."}}, "hops": [{"from": "B", "to": "C", "in which": "an atom of Ni moves 2.49 Å", "top, eV": 2.2}, {"from": "C", "to": "B", "in which": "an atom of Ni moves 2.49 Å", "top, eV": 2.2}, {"from": "B", "to": "B", "in which": "the guest moves 1.68 Å", "top, eV": 1.38}]}, "notes_on_the_results": {"doubts": ["A host atom's hop limits the path, and atoms can take wrong sites well under its top. Cycles with two host atoms on wrong sites weren't tried, so the barrier is an upper bound.", "The host's atoms are arranged otherwise in the lowest pair than round the lone vacancy. The other methods take r²SCAN's choice for each, which may itself make their binding energies differ."]}, "run_times": ["r²SCAN relaxation of the perfect supercell, in our DFT code (96 atoms): 31 s on 16 vCPUs (AMD EPYC).", "r²SCAN single points at the full cutoff, on the fine mesh with a search for lower electronic states, and on the coarse mesh, in our DFT code, 12 runs (95 to 96 atoms): 29 to 42 s each on one H100.", "single points in PBEsol, RPBE, optB86b-vdW, in our DFT code, 4 runs (95 to 96 atoms): 11 to 37 s each on one H100.", "relaxations of a reference crystal or molecule in each functional, in our DFT code, 8 runs (1 to 12 atoms): 6 to 62 s each on 8 vCPUs (AMD EPYC).", "a search for forms and paths with the learned potential PET-OMat-S 1.0, which only proposes structures (95 atoms): 1,356 s on 8 vCPUs (AMD EPYC).", "a stretch of the search for the lowest path, which is many r²SCAN relaxations and elastic bands, in our DFT code (95 atoms): 304 s on one H100.", "a search for single sites' forms with the learned potential PET-OMat-S 1.0, which only proposes structures, 2 runs (95 to 96 atoms): 93 to 501 s each on 4 vCPUs (AMD EPYC).", "r²SCAN relaxations of one site, in our DFT code, 2 runs (95 to 96 atoms): 100 to 171 s each on 8 vCPUs (AMD EPYC, AMD EPYC 9755)."]}